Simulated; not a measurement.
{"formula": "KInSe2", "space_group": "C2/c", "property": "the band gap in LAK, TASK, mTASK or HLE17, semilocal stand-ins for a hybrid", "method": {"name": "a meta-GGA made for gaps, starting from the crystal as relaxed in r²SCAN+rVV10", "program": "VASP 6.6.1", "settings": {"functional": "HLE17"}, "run_in": "HLE17", "in_general": "Each meta-GGA is self-consistent on the ground state's structure and magnetic order, without spin–orbit coupling. Against measured gaps, our mean signed errors for s–p semiconductors and for insulators over 4.5 eV were: TASK +0.1 and −0.5 eV, mTASK +0.4 and +0.5, LAK −0.2 and −2.4, HLE17 −0.3 and −1.7, and r²SCAN −0.6 and −2.5. All were low for oxides with empty d shells, and TASK averaged −0.7 in oxides and fluorides. VASP gives the levels, and our own scripts find the band edges. Any check in GPAW calls Libxc through a wrapper of our own for LAK and HLE17, and makes some of its PAW files afresh.", "caveats": ["HLE17's authors scaled its exchange and correlation empirically, partly to match semiconductors' measured band gaps, and this crystal may have been among those used."]}, "values": {"band_gap_in_HLE17_in_eV": 2.14, "excess_of_the_least_direct_gap_over_the_band_gap_in_HLE17_in_eV": 0}, "structure": {"cell": {"a": 11.438, "b": 11.441, "c": 15.463, "beta": 98.7}, "sites": [["K", "8f", 0.0174, 0.1684, 0.3853], ["K", "8f", 0.232, 0.416, 0.1218], ["In", "8f", 0.1019, 0.1977, 0.6515], ["In", "8f", 0.146, 0.4461, 0.8425], ["Se", "4e", 0, 0.4131, 0.25], ["Se", "4e", 0, 0.9402, 0.25], ["Se", "8f", 0.0587, 0.3107, 0.9495], ["Se", "8f", 0.1989, 0.0599, 0.5505], ["Se", "8f", 0.238, 0.1737, 0.2596]], "relaxed_in": "r²SCAN+rVV10", "starting_structure": "a measured one from the Crystallography Open Database"}, "notes_on_the_results": {"notes": ["Band gap in HLE17, by VASP, on the structure that r²SCAN+rVV10 gave: 2.14 eV, direct, at Γ.", "Band gap in r²SCAN+rVV10 itself, by our DFT code in the ground state: 2.06 eV, direct, at Γ."]}, "run_times": {"this_calculation": ["VASP, HLE17 ground state and band-edge search (32 atoms, 12 k-points): 60 min on 16 vCPUs (AMD EPYC)."]}}